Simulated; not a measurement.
{"material": "amorphous Zr₅₅Nb₂₅Al₂₀ oxide", "family": "optical oxide films and glasses", "design": {"base": "Zr", "second": "Nb", "second_percent": 25, "third": "Al", "third_percent": 20, "fourth": null, "fourth_percent": 0}, "nominal_atomic_percent": {"Al": 6.61, "Nb": 8.26, "O": 66.94, "Zr": 18.18}, "method": "The learned potential PET-MAD-S 1.6 cooled 6 melts of about 99 atoms (starting temperature 3500 to 4300 K) at 78 to 95 K/ps, with its pressure corrected to DFT's, to 45% of their starting temperature, and then to 300 K in a few ps. r²SCAN+rVV10 then relaxed each glass's atoms and volume at 0 K. Springs kept the hot anions from pairing. So fast a quench leaves more disorder than a real glass has, and the composition may really crystallise or unmix. VASP then calculated the cells in r²SCAN+rVV10 at one k-point, without spin. A cell counts as relaxed if no force is over 0.15 eV/Å. A learned potential proposes how the ions follow a strain or a field, and directions in which it slides are pinned. That can leave one cell's modulus a fifth too high. The moduli are Voigt's averages, an upper bound. Neighbours are counted within 1.32 times the cation's usual distance to its three nearest anions, and their means are over the cations. The mean bond length averages each kind of bond's median. The formation energy is from the elements' crystals and molecules, whose runs had their own cutoff and k-meshes, with no correction. The electrons' responses are plain r²SCAN's. The spectrum is of independent electrons on a finer mesh, with the empty bands raised by HSE06's shift. Tauc's line is fitted where α is 30,000 to 200,000 per cm, and no gap is given where it ends well below the cells' lowest transitions. The index is at 633 nm, from ε∞ in a finite field, with that spectrum's dispersion.", "check_against_measurements": {"summary": "Against measurements on dense films and bulk glasses of oxides and oxynitrides, this method's mean error, and its root-mean-square error in a change, were: density 1% low and 5% (45 cases); Young's modulus 18% low and 21% (29 cases); index 1% high and 3% (34 cases); dielectric constant κ 3% low and 37% (76 cases); Tauc gap 13% low and 23% (31 cases, and 1 with no value). Over amorphous materials of all sorts, they were 1% high and 2% for 50 bond lengths, and 1% high and 13% for 53 coordination numbers. No formation energy or thermal conductivity was compared.", "properties": {"density": {"bar": "met", "least_change_taken_as_resolved": "12%"}, "Young's modulus": {"bar": "missed, with an error in a change of 21% (23% among films), against a bar of 11% and 64% for predicting no change", "least_change_taken_as_resolved": "26%"}, "refractive index": {"bar": "missed, with an error in a change of 4.1% among films, against a bar of 3.5% and 19% for predicting no change", "least_change_taken_as_resolved": "7%"}, "dielectric constant κ": {"bar": "missed, with an error in a change of 37% (45% among films), against a bar of 15% and 90% for predicting no change", "least_change_taken_as_resolved": "57%"}, "Tauc gap": {"bar": "missed, with an error in a change of 23%, against a bar of 9% and 39% for predicting no change", "least_change_taken_as_resolved": "26%"}, "mean bond length": {"bar": "missed, with an error in a change of 2.7% among films, against a bar of 2% and 22% for predicting no change", "least_change_taken_as_resolved": "4%"}, "mean coordination number": {"bar": "missed, with an error in a change of 13% (15% among films), against a bar of 10% and 69% for predicting no change", "least_change_taken_as_resolved": "17%"}}}, "known_limit": "In the comparison with measurements, five of nine films with much La or Zr had a calculated κ of 1.6 to 1.8 times the measured one, though two of LaLuO₃ had a third too little. So a rise in κ that comes from adding either may not be real.", "density_g_per_cm3": {"mean": 4.971, "standard_error": 0.059, "cells": 6}, "youngs_modulus_gpa": {"mean": 130.005, "standard_error": 4.693, "cells": 6}, "refractive_index": {"mean": 2.137, "standard_error": 0.017, "cells": 4}, "static_dielectric_constant": {"mean": 20.28, "standard_error": 1.122, "cells": 4}, "tauc_gap_ev": {"mean": 4.436, "standard_error": 0.065, "cells": 4}, "mean_coordination": {"mean": 6.082, "standard_error": 0.065, "cells": 6}, "mean_bond_length_angstrom": {"mean": 2.055, "standard_error": 0.004, "cells": 6}, "formation_energy_ev_per_atom": {"mean": -3.363, "standard_error": 0.005, "cells": 6}, "reuss_lower_bound_on_youngs_modulus_gpa": 109.106, "neighbours": {"Al": {"O": {"number": 4.641, "median_distance_angstrom": 1.807}}, "Nb": {"O": {"number": 5.959, "median_distance_angstrom": 1.992}}, "O": {"Al": {"number": 0.456, "median_distance_angstrom": 1.807}, "Nb": {"number": 0.736, "median_distance_angstrom": 1.992}, "Zr": {"number": 1.811, "median_distance_angstrom": 2.142}}, "Zr": {"O": {"number": 6.657, "median_distance_angstrom": 2.142}}}, "spectrum": {"note": "Near and below the gap it includes the defect states that so fast a quench leaves.", "photon_energy_ev": [3.4, 3.9, 4.4, 4.9, 5.4, 5.9, 6.4, 6.9, 7.4], "epsilon_2": [0.0, 0.0, 0.031, 0.359, 1.276, 2.623, 3.845, 4.65, 5.057]}, "notes_on_the_results": {"remarks": ["HSE06's highest filled and lowest empty levels at Γ, which may be a defect's, lie 4.25, 4.58, 4.53, 4.36 eV apart in the cells. It puts the six levels on each side of the gap 1.11 eV further apart, on average, than r²SCAN does.", "Tauc's line is fitted to the cells' mean r²SCAN spectrum of independent electrons, raised by that much, where α is 30,000 to 200,000 cm⁻¹. α first reaches 10,000 cm⁻¹ at 4.70 eV and 100,000 cm⁻¹ at 5.30 eV.", "The cells' own indices are 2.176, 2.146, 2.136, 2.091, and those cells' mean density is 4.969 g/cm³."]}, "run_times": ["melt and quench on the learned potential PET-MAD-S 1.6 (with VASP's single points, to correct its pressure), 6 runs (97 to 103 atoms): 2,845 to 6,579 s each on 4 vCPUs (AMD EPYC, Intel Xeon).", "r²SCAN+rVV10 relaxation in VASP, 6 runs (97 to 103 atoms): 214 to 825 s each on 16 vCPUs (AMD EPYC, Intel Xeon).", "r²SCAN response to a field in VASP, 4 runs (97 to 103 atoms): 1,062 to 1,301 s each on 16 vCPUs (Intel Xeon).", "r²SCAN+rVV10 force constants in VASP, 4 runs (97 to 103 atoms): 393 to 776 s each on 16 vCPUs (AMD EPYC, Intel Xeon).", "r²SCAN+rVV10 elastic constants in VASP, 6 runs (97 to 103 atoms): 702 to 1,089 s each on 16 vCPUs (AMD EPYC, Intel Xeon).", "HSE06 levels in VASP, 4 runs (97 to 103 atoms): 171 to 319 s each on 16 vCPUs (AMD EPYC, Intel Xeon).", "r²SCAN optical spectrum in VASP, 4 runs (97 to 103 atoms): 527 to 1,328 s each on 16 vCPUs (AMD EPYC, Intel Xeon)."]}